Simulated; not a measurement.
{"formula": "Ba6NiAu2", "space_group": "Pnnm", "property": "Mössbauer parameters", "of": {"nucleus": "197Au"}, "method": {"name": "r²SCAN", "program": "dft", "known_error": "Those of linear gold(I) were 11 to 38% too small, and those of square-planar gold(III) up to 1.9 mm/s off, most of all where the measured one is near zero."}, "notes": ["Spin–orbit coupling is left out, which can move the gradients at and beside Au. In our tests it moved some heavy elements' by next to nothing, and Bi's in Bi₂Se₃ by over half.", "Where the asymmetry is near 1, the signs and Vzz's axis say little.", "The line was fitted to shifts from −1.47 to +2.45 mm/s, so one outside that range may be further off."], "values": {"sites": {"Au": {"isomer_shift_mm_per_s": null, "quadrupole_splitting_mm_per_s": 0.46, "Vzz_1e21_V_per_m2": 3.82, "asymmetry": 0.96, "Vzz_axis": "at 63° to its shortest bond (to Ba)"}}}, "structure": {"cell": {"a": 7.617, "b": 8.075, "c": 13.758}, "sites": [["Ba", "4g", 0.2219, 0.3226, 0], ["Ba", "8h", 0.234, 0.8399, 0.1599], ["Ni", "2a", 0, 0, 0], ["Au", "4f", 0, 0.5, 0.1767]], "relaxed_in": "r²SCAN", "starting_structure": "a calculated one from the Alexandria database"}, "ground_state": {"method": "r²SCAN", "program": "dft", "energy_above_hull_meV_per_atom": 35, "magnetic_order": "none", "kind_of_order_is_decided_in_this_method": false}, "notes_on_the_results": {"notes": ["The parameters are for atoms at rest. Velocities are for the γ ray of 77.3 keV. The splitting has the sign of eQVzz, for the ground level's tabulated quadrupole moment Q of +547 mb (Stone, IAEA, INDC(NDS)-0833, 2021).", "At Au the isomer shift comes out as +8.69 mm/s.", "At Au, a coarser mesh of k-points changes the quadrupole splitting by 0.02 mm/s.", "By Löwdin's projections in the DFT code, Au's d orbitals hold 9.70 electrons, and dxy + dx²−y² − (dxz + dyz)/2 − dz² is 0.00, with z along the axis of Vzz. These counts move charge from anions to cations, so they compare only between sites with like neighbours, and to about 0.03 electron. A positive imbalance makes Vzz more positive, but uneven p orbitals, which aren't counted, often outweigh it.", "The isomer shift is against a source in Pt, from the density at the nucleus by a straight line that is fitted to the measured shifts of 12 sites. It misses those by nearly a fifth of their range, so the shift isn't given as a value."]}, "run_times": {"this_property": ["r²SCAN single point with electric field gradients (18 atoms, 224 k-points): 4.1 min on 4 vCPUs (Intel Xeon).", "r²SCAN single point with electric field gradients on a coarser k-mesh as a check (18 atoms, 120 k-points): 3.4 min on 4 vCPUs (Intel Xeon).", "r²SCAN single point (18 atoms, 120 k-points): 41 s on 16 vCPUs (AMD EPYC).", "Together these used 41 vCPU-minutes."]}}